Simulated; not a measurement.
{"formula": "Cu2CdGeTe2S2", "space_group": "Fmm2", "property": "Pockels effect", "method": {"name": "r²SCAN perturbation theory for χ⁽²⁾, the Raman tensors, the Born charges and the vibrations at Γ, in a clamped cell at 0 K and at low optical frequency", "program": "The DFT code, with our own scripts for combining those by Veithen, Gonze and Ghosez's formula", "known_error": "The error of these figures isn't known, since our tests against measurement counted no such run."}, "notes": ["Copper's filled 3d levels lie too high in r²SCAN, which often makes the gap far too narrow, so the electrons' response may be several times too large.", "The values leave out spin–orbit coupling.", "The remaining notes are on the crystal's structure and ground state.", "r²SCAN puts Cu's and Ag's filled d levels too high, so such a compound's gap is typically 0.6 to 1.1 eV too narrow, and can close."], "caution": "Some of these results are doubtful; see the notes after them.", "values": {"largest_r_pm_per_V": null, "largest_n3r_pm_per_V": null, "largest_n3r_over_the_permittivity_along_the_field_pm_per_V": null}, "structure": {"cell": {"a": 8.24, "b": 8.286, "c": 11.227}, "sites": [["Cu", "8b", 0.25, 0.25, 0], ["Cd", "4a", 0, 0, 0.2054], ["Ge", "4a", 0, 0, 0.716], ["Te", "8c", 0, 0.2394, 0.8628], ["S", "8d", 0.2224, 0, 0.5915]], "relaxed_in": "r²SCAN", "starting_structure": "a calculated one from the Open Quantum Materials Database"}, "ground_state": {"method": "r²SCAN", "program": "dft", "energy_above_hull_meV_per_atom": 64, "magnetic_order": "none"}, "notes_on_the_results": {"notes": ["This run failed a check, so its figures are only in these notes, as calculated, and aren't given as values. In r²SCAN the gap is only 0.23 eV, under our limit of 0.3 eV, below which a response of third order may be far off. In r²SCAN the least direct gap is only 0.23 eV, under our limit of 0.7 eV, below which a response of third order depends strongly on the gap, and may not be converged. In r²SCAN the least direct gap is only 0.23 eV, under our limit of 0.3 eV, below which the response to a field may not be converged.", "The electrons' response keeps r²SCAN's own gap, which is about 0.2 eV on its k-mesh, though a mesh can miss the band edges. The cell is clamped, as above its acoustic resonances, so the part that a piezoelectric strain adds is left out.", "r in pm/V, with its electrons' and its ions' parts in brackets, and x, y and z along a, b and c: r₁₃ = +21.5 (+18.8, +2.75), r₅₁ = +18.0 (+17.3, +0.70), r₄₂ = −7.99 (−6.10, −1.90), r₃₃ = +6.08 (+5.35, +0.73), r₂₃ = −4.49 (−6.28, +1.79), and symmetry gives the rest.", "The largest coefficient for any polarisation of the light and direction of the field is 23.6 pm/V, for light polarised at θ = 57° from z and φ = 0° from x, and a field at θ = 44° from z and φ = 0° from x. The clamped permittivity along that field is 14.5.", "Of that coefficient, taken as positive, the electrons give +21.7 pm/V and the ions +1.98. The ions' largest parts come from the vibrations at 312 cm⁻¹ (−1.54 pm/V, with its kinetic energy 75% on S and 24% on Ge), 253 cm⁻¹ (+1.10 pm/V, with 87% on S) and 163 cm⁻¹ (+0.73 pm/V, with 56% on Cu and 39% on Te).", "The electrons' refractive index n at low frequency is 3.321 for light polarised along a, 3.403 along b and 3.454 along c. A field E changes the refractive index n by −n³rE/2.", "The product n³r reaches 899 pm/V, for about the same light and field as r.", "The ratio of n³r to the clamped permittivity along the field reaches 61.9 pm/V, for about the same light and field as r."]}, "run_times": {"this_property": ["r²SCAN DFPT Raman tensors and χ⁽²⁾ with their ground state (8 atoms, 4×4×4 k-mesh, 8×8×8 k-mesh for the density and further k-points of its own for the field's response): 25 min on 16 vCPUs (AMD EPYC).", "r²SCAN DFPT Γ-point phonons, permittivity and Born charges with their ground state (8 atoms, 200 k-points, further k-points of its own for the field's response): 1.7 min on 16 vCPUs (AMD EPYC).", "Together these used 7.1 vCPU-hours."]}}